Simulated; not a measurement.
{"formula": "CrAs", "space_group": "P6_3/mmc", "property": "the elastic constants, and the bulk, shear and Young's moduli, in a hybrid", "method": {"name": "small strains in a hybrid, starting from the crystal as relaxed in HSEsol", "program": "dft", "run_in": "HSEsol", "in_general": "The crystal is strained slightly along each independent direction, in the hybrid that relaxed it and its own magnetic order. Each cell's atoms are relaxed on a coarse k-mesh, and r²SCAN's change of stress on a fine one corrects for that, except in a magnetic or correlated insulator, or where a strain nearly closes r²SCAN's gap. The moduli are Hill's means at 0 K. The DFT code relaxes the crystal and each strained cell's atoms, and gives the stresses. Our own scripts combine them and fit the constants.", "caveats": ["Those differ slightly, which adds to the error of any difference between the runs, and can by itself fail a check."]}, "caution": "Some of these results are doubtful; see the notes after them.", "structure": {"cell": {"a": 3.739, "c": 5.426}, "sites": [["Cr", "2a", 0, 0, 0], ["As", "2c", "1/3", "2/3", 0.25]], "relaxed_in": "HSEsol", "starting_structure": "a measured one from the Crystallography Open Database"}, "values": {"bulk_modulus_in_GPa": 109, "shear_modulus_in_GPa": 70, "Young's_modulus_in_GPa": 172}, "notes_on_the_results": {"notes": ["The DFT code strained the relaxed crystal in HSEsol. Its largest moment is 3.01 μB. Its stresses are corrected for a coarse k-mesh by runs of r²SCAN. r²SCAN has next to no gap there, so a second coarse mesh checks that correction. HSE06 is poor for d metals. In a magnetic alloy or element, HSEsol has several states of the d orbitals, and one of lower symmetry may lie below this one. In our tests in HSE06 one did in four of eight such metals, by 0.04 to 0.21 eV per atom.", "Elastic constants in GPa (atoms relaxed under strains of about 2%, x along a and y in the plane of a and b, averaged over magnetic domains): C₁₁ = 190, C₁₂ = 80.5, C₁₃ = 73.9, C₃₃ = 154, C₄₄ = 107.", "A polycrystal, by Hill's mean: bulk modulus 109 GPa, shear modulus 69.7 GPa, Young's modulus 172 GPa, Poisson's ratio 0.24.", "With 108 k-points on the coarse mesh in place of 72, the bulk and shear moduli are 109 and 70.7 GPa, and single strains' stiffnesses move by up to 4%.", "Held at HSEsol's lattice and not its own, and with its atoms relaxed, r²SCAN gives a bulk modulus of 111 GPa and a shear modulus of 69.8 GPa."], "on_the_method": {"caveats": ["The DFT code strained the relaxed crystal in HSEsol. Its largest moment is 3.01 μB. Its stresses are corrected for a coarse k-mesh by runs of r²SCAN.", "With 108 k-points on the coarse mesh in place of 72, the bulk and shear moduli are 109 and 70.7 GPa, and single strains' stiffnesses move by up to 4%.", "r²SCAN has next to no gap there, so a second coarse mesh checks that correction. HSE06 is poor for d metals. In a magnetic alloy or element, HSEsol has several states of the d orbitals, and one of lower symmetry may lie below this one. In our tests in HSE06 one did in four of eight such metals, by 0.04 to 0.21 eV per atom."]}}, "run_times": {"this_calculation": ["r²SCAN relaxation in a fixed cell for the elastic constants, 7 runs (8 atoms, 2,574 k-points, spin-polarised): from 1.9 min (1 step) to 8.2 min (3 steps) on 16 vCPUs (AMD EPYC), summing to 39 min.", "HSEsol relaxation in a fixed cell for the elastic constants, 7 runs (8 atoms, 72 k-points, spin-polarised): from 3.5 min (2 steps) to 9.4 min (3 steps) on 16 vCPUs, summing to 35 min.", "r²SCAN single point for the elastic constants, 13 runs (8 atoms, spin-polarised): from 11 s (72 k-points) to 16 s (108 k-points) on 4 vCPUs (AMD EPYC), summing to 3.0 min.", "r²SCAN single point for the elastic constants, 7 runs (8 atoms, 2,574 k-points, spin-polarised): 74 s to 5.9 min each on 16 vCPUs, summing to 22 min.", "HSEsol single point for the elastic constants, 6 runs (8 atoms, 108 k-points, spin-polarised): 2.7 to 4.4 min each on 16 vCPUs, summing to 21 min.", "Together these used 31 vCPU-hours."]}}